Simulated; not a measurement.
{"formula": "BaSe", "space_group": "Fm-3m", "property": "an insulator's optical gap, which is its quasiparticle gap less the exciton's binding", "method": {"name": "G₀W₀ with the Bethe–Salpeter equation, starting from the crystal as relaxed in r²SCAN+rVV10", "program": "dft", "as_run": ["Optical gap by G₀W₀ and the Bethe–Salpeter equation, in the DFT code, from r²SCAN's states on its structure from r²SCAN+rVV10. Spin–orbit coupling, phonons and the ions' screening are left out."], "by_quantity": ["optical gap: G₀W₀ and the Bethe–Salpeter equation, for the lowest exciton, which may be dark or indirect; estimated for the indirect exciton, with the direct one at 3.56 eV"], "in_general": "The lowest singlet exciton's binding energy is taken off G₀W₀'s gap from r²SCAN, which copper can make 1 eV too low. Spin–orbit coupling, phonons and the ions' screening are left out. The result missed 45 measured optical gaps above 3 eV by 0.4 eV on average, against HSE06's 0.8. It was 0.3 eV too high in d⁰ and f⁰ oxides under 5 eV, probably partly because our basis is incomplete, and averaged 0.3 too low above 5 eV. The DFT code calculates the quasiparticle levels and solves the equation. Our own scripts extrapolate both in k-points and basis, subtract the binding from the gap, and use the Wannier–Mott formula for an exciton that is too wide.", "caveats": ["No parameter was fitted to measurement, but r²SCAN is G₀W₀'s usual start here because it came nearest to measured gaps in tests, which may have included this crystal."]}, "notes": ["Optical gap by G₀W₀ and the Bethe–Salpeter equation, in the DFT code, from r²SCAN's states on its structure from r²SCAN+rVV10. Spin–orbit coupling, phonons and the ions' screening are left out."], "structure": {"cell": {"a": 6.608}, "sites": [["Ba", "4a", 0, 0, 0], ["Se", "4b", 0.5, 0.5, 0.5]], "relaxed_in": "r²SCAN+rVV10", "starting_structure": "a measured one from the Crystallography Open Database"}, "values": {"optical_gap_by_G₀W₀_and_the_Bethe–Salpeter_equation_in_eV": "3.35 (estimated for the indirect exciton, with the direct one at 3.56 eV)", "energy_of_the_lowest_direct_exciton_by_G₀W₀_and_the_Bethe–Salpeter_equation_in_eV": 3.56, "excess_of_the_least_direct_gap_over_the_band_gap_by_G₀W₀_before_the_exciton_in_eV": 0.22, "binding_energy_of_the_exciton_that_the_optical_gap_counts_in_eV": 0.24, "band_gap_by_G₀W₀_before_the_exciton_in_eV": 3.59, "is_found_to_have_a_dark_or_weak_lowest_exciton_with_no_bright_line_within_0.4_eV_(counted_as_no_if_its_brightness_isn't_calculated)": false}, "notes_on_the_results": {"notes": ["Band gap by G₀W₀: 3.59 eV, indirect, from Γ to X. The least direct gap is 3.80 eV, at X.", "On r²SCAN's bands, all moved by one shift, the equation binds the lowest singlet exciton by 0.25 eV below the least direct gap, with an electronic permittivity of 4.26 in the random-phase approximation, after numerical corrections to the 0.25 and 0.25 eV that meshes of 1728 and 2744 k-points give. G₀W₀'s own levels, by a run on a coarse mesh, hardly change that.", "The lowest singlet (3 states alike) is dark, with an oscillator strength under 0.0001 per nm³. It sets the optical gap all the same, since it can still absorb a little, by itself or with a phonon. The first bright line lies about 15 meV above it.", "Optical gap: 3.35 eV, with a numerical error of about 0.07 eV. That is an estimate of the indirect exciton's energy. Only the direct exciton is calculated, which lies at 3.56 eV, and the indirect one is taken to be bound as strongly. Light makes an indirect exciton only with a phonon, so absorption begins weakly."], "on_the_method": {"caveats": ["Optical gap: 3.35 eV, with a numerical error of about 0.07 eV. That is an estimate of the indirect exciton's energy."], "uncertainty_of_the_calculation": {"optical gap": "0.07 eV"}}}, "run_times": {"this_calculation": ["G₀W₀@r²SCAN quasiparticle energies with their ground state, 6 runs (2 atoms): from 2 s (2×2×2 k-mesh, 177 bands, 100 eV screening cutoff) to 2.8 min (2×2×2 k-mesh, 1,324 bands, 400 eV screening cutoff) on 4 vCPUs (Intel Xeon), summing to 3.8 min.", "r²SCAN+rVV10 single point with band energies (2 atoms, 5×5×5 k-mesh, bands at 7 k-points): 2 s on 4 vCPUs (Intel Xeon).", "r²SCAN single point, 2 runs (2 atoms): 1 s (5×5×5 k-mesh) and 1 s (8×8×8 k-mesh) on 4 vCPUs (Intel Xeon).", "r²SCAN single point with band energies, 6 runs (2 atoms): from 1 s (5×5×5 k-mesh, bands at 47 k-points) to 5 s (8×8×8 k-mesh, bands at 16 k-points) on 4 vCPUs (Intel Xeon), summing to 15 s.", "r²SCAN DFPT permittivity and Born charges with their ground state (2 atoms, 7×7×7 k-mesh, 8×8×8 k-mesh for the field's response in a reduced basis, 12×12×12 k-mesh for the sum of the electric susceptibility): 26 s on 4 vCPUs (Intel Xeon).", "BSE@r²SCAN singlet and triplet excitons with their ground state and RPA screening, 5 runs (2 atoms): from 2 s (4×4×4 k-mesh, 3 valence and 1 conduction band, 58 empty bands in the screening, 50 eV screening cutoff) to 9.2 min (14×14×14 k-mesh, 3 valence and 1 conduction band, 58 empty bands in the screening, 50 eV screening cutoff) on 16 vCPUs, summing to 12 min.", "BSE@G₀W₀@r²SCAN singlet exciton with its quasiparticle energies and ground state (2 atoms, 4×4×4 k-mesh, 3 valence and 1 conduction band, 164 empty bands in the screening, 100 eV screening cutoff): 7 s on 16 vCPUs (Intel Xeon).", "Together these used 3.6 vCPU-hours."]}}